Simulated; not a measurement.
{"formula": "Na3NiSn3O8", "space_group": "R-3m", "property": "band gap", "method": {"name": "HSE06, without phonons or spin–orbit coupling", "program": "dft", "known_error": "In our tests HSE06 left no gap in two magnets that are measured to have one of about 1 eV or more."}, "notes": ["The calculation keeps the crystal's symmetry, so it could miss a gap that needs orbitals or charges to order, or atoms to pair.", "The remaining notes are on the crystal's structure and ground state.", "r²SCAN+U can choose the wrong magnetic order, or give one to a crystal that really has none."], "caution": "The crystal's structure or ground state is in some doubt; see the notes after the results.", "structure": {"cell": {"a": 6.354, "c": 16.535}, "sites": [["Na", "9d", 0.5, 0, 0.5], ["Ni", "3a", 0, 0, 0], ["Sn", "9e", 0.5, 0, 0], ["O", "6c", 0, 0, 0.2619], ["O", "18h", 0.1661, 0.8339, 0.6027]], "relaxed_in": "r²SCAN+U (U = 2.4 eV on Ni)", "starting_structure": "a calculated one from the Alexandria database"}, "values": {"band_gap_eV": 0.0, "sizes_of_the_largest_moments_within_atomic_spheres_μB": {"Ni": 1.71}}, "ground_state": {"method": "r²SCAN+U", "program": "dft", "energy_above_hull_meV_per_atom": 139, "band_gap_eV": 0.0, "band_gap_with_spin_orbit_eV": 0.0, "magnetic_order": "antiferromagnetic", "kind_of_order_is_decided_in_this_method": false}, "notes_on_the_results": {"notes": ["The remaining notes are on the crystal's structure and ground state.", "The lowest calculated mixture of competing phases rests on the fitted energy of Ni, with which that metal's compounds are usually off by 0.1 eV for each of its atoms, and seldom by over 0.3. Alloys and other metal-rich compounds of Ni are left out in r²SCAN+U, and one of them might lower the mixture.", "The magnetic order is undecided, since the lowest states are too close to rank with confidence.", "The ground state's Fermi level lies about 1.8 eV above a gap of about 1.5 eV, with 2 electrons between them for every 30 atoms.", "The crystal comes out as a metal with its U, which suits insulators: a U favours moments, and an order of charges or orbitals that would open a gap can be missed."]}, "run_times": {"this_property": ["HSE06 single point with band energies, 2 runs (30 atoms, 48 k-points, bands at 7 k-points, spin-polarised): 57 to 64 s each on 32 vCPUs (AMD EPYC).", "PBEsol+U single point, 2 runs (30 atoms, 8 k-points, spin-polarised): 10 to 11 s each on 4 vCPUs (Intel Xeon).", "PBEsol+U search for the lowest filling of the orbitals (30 atoms, 8 k-points, spin-polarised, light settings): 8 s on 4 vCPUs (AMD EPYC).", "Together these used 66 vCPU-minutes."]}}